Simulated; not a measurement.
{"formula": "TlCuO", "space_group": "I-4m2", "property": "Bader charges", "method": {"name": "r²SCAN, with Bader's analysis of the density", "program": "our DFT code", "known_error": "In our tests on over 100 crystals, our DFT code's and VASP's mean charges of an element differed by 0.01 e in the median, and by about 0.3 e at most, in perchlorates, where our DFT code's match a calculation with all the electrons."}, "notes": ["A Bader charge is not an oxidation state: in a salt it's usually smaller, and in an alloy it also counts how the atoms share the space.", "Our own script averages the atoms' charges, and gives any maximum of the density on a bond between two like atoms of a non-metal or metalloid to those atoms.", "The values leave out spin–orbit coupling.", "The remaining notes are on the crystal's structure and ground state.", "r²SCAN binds monovalent Cu in oxides too weakly against divalent Cu and the metal, by about 0.1 eV for each Cu atom in our test against measurement. So it makes Cu₂O unstable against CuO and Cu, though the real one is stable.", "r²SCAN puts Cu's and Ag's filled d levels too high, so such a compound's gap is typically 0.8 to 1.5 eV too narrow, and can close.", "With spin–orbit coupling a gap in r²SCAN is usually too narrow, so it needn't be nearer the real one than the gap without."], "values": {"mean_charges_e": {"Tl": 0.61, "Cu": 0.54, "O": -1.15}, "mean_basin_volumes_Å3": {"Tl": 28.1, "Cu": 16.1, "O": 12.8}}, "structure": {"cell": {"a": 8.64, "c": 6.106}, "sites": [["Tl", "8i", 0.2899, 0, 0.0022], ["Cu", "8g", 0.353, 0.353, 0], ["O", "8i", 0.2849, 0, 0.4039]], "relaxed_in": "r²SCAN", "starting_structure": "a calculated one, made by putting other elements into a structure from the Materials Project or the Crystallography Open Database and relaxing it with the learned potential PET-OMat"}, "ground_state": {"method": "r²SCAN", "program": "our DFT code", "energy_above_hull_meV_per_atom": 16, "magnetic_order": "none"}, "run_times": {"this_property": ["Our DFT code, r²SCAN single point with Bader charges (12 atoms, 192 k-points): 33 s on 4 vCPUs (Intel Xeon)."]}}